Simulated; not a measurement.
{"formula": "SrCaB5O9Cl·H2O", "space_group": "P1", "property": "piezoelectric response", "method": {"name": "r²SCAN, from the Berry phases and stresses of strained cells, the Born charges and the vibrations at Γ, at 0 K", "program": "dft", "known_error": "In our tests of r²SCAN on three crystals like wurtzite, d₃₃ was 2 to 20% from the measured one, and a soft crystal's coefficients, or those whose electrons' and atoms' parts largely cancel, can be much further off."}, "notes": ["The H nuclei's zero-point motion is left out, and can change the response greatly where a hydrogen bond is short or a group of atoms turns easily.", "The coefficients are the independent ones of one domain, in Voigt's notation, with x along a and y in the plane of a and b. e is for a held strain, and d for a free crystal. Both change sign in the inverted crystal.", "The remaining notes are on the crystal's structure and ground state.", "The gap in r²SCAN is typically 20 to 30% too narrow, by our tests."], "caution": "The crystal's structure or ground state is in some doubt; see the notes after the results.", "structure": {"cell": {"a": 6.384, "b": 6.464, "c": 6.621, "alpha": 75.85, "beta": 60.99, "gamma": 60.75}, "sites": [["Sr", "1a", 0.0281, -0.0275, -0.0132], ["Ca", "1a", 0.8871, 0.4576, 0.4484], ["H", "1a", -0.1093, 0.5753, 0.9981], ["H", "1a", 0.1861, 0.4042, 0.9389], ["B", "1a", 0.3522, 0.9789, 0.3301], ["B", "1a", 0.3779, 0.5693, 0.439], ["B", "1a", 0.4911, 0.1296, 0.5397], ["B", "1a", 0.5918, 0.0258, 0.8785], ["B", "1a", 0.9554, 0.8992, 0.4814], ["O", "1a", 0.0365, 0.5427, 0.0333], ["O", "1a", 0.1063, 0.0323, 0.3193], ["O", "1a", 0.1312, 0.6404, 0.4551], ["O", "1a", 0.2855, 0.1394, 0.497], ["O", "1a", 0.3972, 0.109, 0.8036], ["O", "1a", 0.4733, 0.7298, 0.4053], ["O", "1a", 0.5402, 0.3427, 0.4697], ["O", "1a", 0.5494, 0.0113, 0.1018], ["O", "1a", 0.7475, 0.9305, 0.4293], ["O", "1a", 0.8524, 0.9661, 0.7203], ["Cl", "1a", 0.6253, 0.5113, 0.9138]], "relaxed_in": "r²SCAN", "starting_structure": "a calculated one from the Materials Project"}, "values": {"largest_longitudinal_e_C_per_m2": 1.02, "largest_longitudinal_d_pC_per_N": 9.8, "largest_shear_d_pC_per_N": 18.6, "size_of_hydrostatic_d_pC_per_N": 6.5, "largest_longitudinal_g_mV_m_per_N": 111, "largest_thickness_coupling_k2_percent": 10.0, "largest_shear_thickness_coupling_k2_percent": 11.9, "largest_clamped_film_e31f_C_per_m2": 1.9, "largest_harvesting_figure_GPa": 24.2, "e_C_per_m2": {"e11": -0.31, "e12": -0.03, "e13": -0.24, "e14": -0.16, "e15": -0.06, "e16": 0.13, "e21": 1.61, "e22": -0.73, "e23": 0.71, "e24": 0.24, "e25": 0.1, "e26": -0.15, "e31": -0.13, "e32": -0.07, "e33": 0.8, "e34": 0.11, "e35": -0.09, "e36": -0.07}, "d_pC_per_N": {"d11": -1.3, "d12": 0.5, "d13": -1.6, "d14": -5.6, "d15": -1.0, "d16": 1.8, "d21": 9.7, "d22": -9.6, "d23": 4.7, "d24": 5.9, "d25": 1.5, "d26": -2.6, "d31": -1.8, "d32": -1.3, "d33": 6.8, "d34": 4.2, "d35": -2.2, "d36": -1.2}}, "ground_state": {"method": "r²SCAN", "program": "dft", "energy_above_hull_meV_per_atom": 0, "magnetic_order": "none"}, "notes_on_the_results": {"notes": ["Elastic constants, with the atoms free and no field: C₁₁ = 199, C₁₂ = 58.7, C₁₃ = 46.6, C₂₂ = 154, C₂₃ = 42.1, C₃₃ = 146, C₄₄ = 29.3, C₅₅ = 63.4 and C₆₆ = 62.6 GPa, among others.", "The longitudinal e is largest in size along (x, y, z) = (−0.23, 0.33, 0.92), at +1.02 C/m². Of that, −0.04 comes from the electrons with the atoms held, and +1.06 from the atoms' shifts.", "A plate's most nearly longitudinal thickness vibration has a coupling k² of up to 10.0%, with the plate's normal along (x, y, z) = (−0.17, 0.32, 0.93). Along it, the static permittivity with the cell held is 8.5, and the stiffness against stretching is 127 GPa. A shear thickness vibration's k² is up to 11.9%, with the normal along (x, y, z) = (−0.07, 0.80, 0.59). Its motion is along (x, y, z) = (−0.18, −0.50, 0.85), with an e of 0.92 C/m² in size and a stiffness at zero field of 51.0 GPa. The static permittivity along that normal is 13.8.", "In a film that its substrate holds in the plane, the transverse coefficient e₃₁,f, which is the charge on its faces for a stretch in the plane, is up to 1.90 C/m² in size, with the film's normal along (x, y, z) = (0.03, 1.00, −0.09). With that normal, e₃₁,f is +1.90 C/m² for a stretch along (x, y, z) = (0.99, −0.02, 0.14), against +0.87 for one across that. Of the +1.90, −0.20 comes from the electrons with the atoms held, and +2.10 from the atoms' shifts, to which the vibration at 47 cm⁻¹ (62% Sr, 16% Cl and 15% O, by kinetic energy) gives +1.57. The harvesting figure e₃₁,f²/ε is up to 24.2 GPa, with the normal along (x, y, z) = (0.07, 0.99, −0.16), where e₃₁,f is 1.89 C/m² in size and the film's relative permittivity is 16.7.", "In size, the largest longitudinal d is 9.8 pC/N, along (x, y, z) = (0.03, 0.99, −0.10). The largest voltage coefficient g of a plate with electrodes on its faces, which is d over the free crystal's permittivity, both along its normal, is 111 mV m/N, along (x, y, z) = (−0.11, 0.17, 0.98). The largest shear coefficient of any cut is 18.6 pC/N in size, with the field along (x, y, z) = (−0.21, 0.86, 0.47), and the shear in a plane that contains the field. The hydrostatic coefficient, which is the polarisation that an equal pressure on all sides gives, is 6.5 pC/N in size.", "The remaining notes are on the crystal's structure and ground state.", "The crystal's relaxation moved far from the starting structure."]}, "run_times": {"this_property": ["r²SCAN DFPT Γ-point phonons, permittivity and Born charges with their ground state (20 atoms, 4×4×4 k-mesh, further k-points of its own for the field's response): 59 s on 16 vCPUs (AMD EPYC).", "r²SCAN single point with Berry-phase polarisation, 13 runs (20 atoms, 4×4×4 k-mesh): 19 to 23 s each on 4 vCPUs (AMD EPYC), summing to 4.8 min.", "Together these used 35 vCPU-minutes."]}}